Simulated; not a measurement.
{"formula": "TcI2F2", "space_group": "Immm", "property": "refractive index and optical absorption", "method": {"name": "r²SCAN+rVV10 by independent particles, moved to HSE06's gap, without excitons, local fields, phonons or spin–orbit coupling", "program": "dft", "known_error": "We have no test on magnets, and in our tests on 54 other crystals with direct gaps over 1.2 eV, it missed the refractive index measured below the gap by 3% on average."}, "notes": ["Spin–orbit coupling, which is left out, may change the gap and this spectrum.", "The onsets share the error of HSE06's gap. In our one test on a magnet of a 4d or 5d metal HSE06's gap was about 2 eV wider than the measured one, and in 44 magnetic insulators of 3d metals it missed by 0.7 eV on average.", "The remaining notes are on the crystal's structure and ground state.", "Without a U, the gap in r²SCAN+rVV10 of a compound with moments on an open d shell can be several times too narrow.", "r²SCAN+rVV10 can choose the wrong magnetic order, or give one to a crystal that really has none."], "caution": "Some of these results are doubtful; see the notes after them.", "values": {"refractive_index_at_long_wavelengths": 2.5, "electronic_permittivity": 6.25, "refractive_index_at_589_nm": 2.8, "refractive_index_at_589_nm_by_polarisation": {"along a": 3.32, "along b": 2.17, "along c": 2.78}, "birefringence_at_long_wavelengths": 0.807, "birefringence_at_589_nm": 1.155, "abbe_number": null, "onset_of_direct_absorption_at_1_per_μm_eV": 1.96, "onset_above_band_gap_eV": 0.35, "onset_of_direct_absorption_at_10_per_μm_eV": 2.73, "direct_absorption_at_589_nm_per_μm": 0.87, "efficiency_of_an_ideal_solar_cell_0.5_μm_thick_by_direct_absorption_percent": 16.7}, "structure": {"cell": {"a": 7.222, "b": 7.898, "c": 8.112}, "sites": [["Tc", "4e", 0.2101, 0, 0], ["I", "4i", 0, 0, 0.2694], ["I", "4j", 0.5, 0, 0.2208], ["F", "8n", 0.2132, 0.2436, 0]], "relaxed_in": "r²SCAN+rVV10", "starting_structure": "a calculated one from the Alexandria database"}, "ground_state": {"method": "r²SCAN+rVV10", "program": "dft", "energy_above_hull_meV_per_atom": 55, "magnetic_order": "antiferromagnetic"}, "notes_on_the_results": {"notes": ["Every transition is moved up by 0.78 eV, which makes the least direct gap 1.70 eV, as in HSE06. The band gap in HSE06 is 1.60 eV, and without phonons nothing is absorbed between the two.", "The transition across r²SCAN+rVV10's least direct gap is forbidden or nearly so: its Kane energy 2|p|²/m is under 0.01 eV. The first transition at that point whose mean Kane energy is 1 eV or more lies 2.31 eV higher.", "Some polarisation reaches 1 per μm at 1.90 eV, and at 2.60 eV all of them do, a spread of 0.70 eV. By axis, it is first reached at 1.90 eV along a, 2.59 eV along b and 1.95 eV along c. In between, the strongest absorption falls back to 0.91 per μm, at 2.25 eV.", "Up to 9 eV, the mean ε₂, smoothed by 0.1 eV, has peaks of 6.2 at 3.8 eV and 9.4 at 4.6 eV.", "Light of 589 nm lies above the direct gap, so the index there is the real part of a complex one, which we haven't tested and which can change fast with the wavelength. The mean index rises by 0.5177 from 656 to 486 nm, for an Abbe number of 3.5, which doesn't count, since the crystal absorbs at or near those wavelengths.", "Sunlight (AM1.5G) offers 25.5 mA/cm² above the band gap of 1.60 eV, of which a film 500 nm thick on a mirror, with no reflection at its front, absorbs 14.1 by direct transitions. With only the radiative loss of a perfect absorber with that gap, a film's efficiency would be 16.7%.", "In a magnet one shift for all transitions is crude, and those within an ion's own shell, which colour many such crystals, are missing. Its magnetic order, with its orbitals, has less symmetry than the given structure, and so adds to any difference between polarisations. Domains, or warmth, would average that part out. Local fields would lower the index and the absorption most for light polarised perpendicular to its chains. If p, d or f levels of I form a band edge, spin–orbit coupling mixes them, which can brighten a weak or forbidden transition, though not one that parity forbids, and can shrink the spread between polarisations."]}, "run_times": {"this_property": ["HSE06 single point with band energies (20 atoms, 18 k-points, bands at 7 k-points, spin-polarised): 97 s on 16 vCPUs (Intel Xeon).", "r²SCAN+rVV10 single point with independent-particle optics (20 atoms, 96 k-points, 48-point k-mesh for the optics, 232 bands, k·p interpolation between the k-points, spin-polarised): 52 s on 16 vCPUs (AMD EPYC).", "r²SCAN+rVV10 single point with independent-particle optics (20 atoms, 96 k-points, 1 k-point for the optics, 50 empty bands, spin-polarised): 28 s on 16 vCPUs (AMD EPYC).", "Together these used 47 vCPU-minutes."]}}